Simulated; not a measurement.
{"formula": "Sr2AgIn4Ga3", "space_group": "P-4m2", "property": "optical response and colour of a metal", "method": {"name": "r²SCAN", "program": "dft", "known_error": "In our tests on 21 metals, its reflectance near 633 nm missed the measured one by 4 percentage points in the median, but by 19 to 28 in copper, TiN and AuAl₂, and in an earlier test by 38 in VN."}, "notes": ["The spectrum is that of independent particles, without local fields or spin–orbit coupling. The free electrons' damping isn't calculated, but taken as 0.1 eV. The transitions between bands are smeared by 0.1 eV, and their lifetimes, which would smooth peaks and dips, are left out.", "A reflectance is a flat surface's at normal incidence, and the colour is that of its mirror reflection in daylight. They and ε are means over polarisations. The film is free-standing and has that mean ε, and the sunlight is AM1.5G. The sphere is far smaller than the wavelength, and a value for a range is a mean over photon energy. The dip is the lowest clear local minimum from 390 to 750 nm, and its place is only rough.", "The lowest plasmon is taken as the first energy at which ε₁ rises through zero with an ε₂ under 2, or under 5 if that zero is sharp. The strongest peak of energy loss can lie far higher. Over 8 eV ε₁ often grazes zero, so the plasmon can be many eV wide, and another zero could have counted. Its energy hasn't been tested against measurement."], "values": {"unscreened_plasma_energy_of_free_electrons_eV": 4.31, "least_unscreened_plasma_energy_over_polarisations_eV": 2.47, "polarisation_of_plasmon_and_onset": "across c", "lowest_plasmon_eV": 11.58, "interband_onset_eV": null, "reflectance_percent": {"450 nm": 59, "550 nm": 62, "633 nm": 63, "650 nm": 63}, "permittivity_at_633_nm": {"ε1": -5.4, "ε2": 30}, "dip_in_reflectance": {"wavelength_nm": 470, "reflectance_percent": 58}, "interband_ε2": {"0.5 eV": 45, "0.75 eV": 29, "1 eV": 28, "1.25 eV": 24, "1.5 eV": 23, "2 eV": 28, "3 eV": 17, "5 eV": 4.4}, "plasmonic_quality_−ε1/ε2_at_633_nm": 0.18, "colour_CIELAB": {"L*": 83, "a*": 1, "b*": 2, "C*": 2}, "sunlight_absorbed_by_an_opaque_piece_percent": 38, "daylight_through_a_10_nm_film_percent": 18, "width_of_hyperbolic_range_eV": 0.0, "absorption_of_a_small_sphere_in_water_um2_per_um3": {"400 to 700 nm": 12, "700 to 1350 nm": 5.2}, "mean_interband_ε2_from_800_to_2500_nm": 28}, "structure": {"cell": {"a": 4.619, "c": 11.649}, "sites": [["Sr", "2g", 0, 0.5, 0.2471], ["Ag", "1a", 0, 0, 0], ["In", "1c", 0.5, 0.5, 0.5], ["In", "1d", 0, 0, 0.5], ["In", "2g", 0, 0.5, 0.8684], ["Ga", "1b", 0.5, 0.5, 0], ["Ga", "2g", 0, 0.5, 0.6399]], "relaxed_in": "r²SCAN", "starting_structure": "a calculated one from the Alexandria database"}, "ground_state": {"method": "r²SCAN", "program": "dft", "energy_above_hull_meV_per_atom": 34, "magnetic_order": "none"}, "notes_on_the_results": {"notes": ["The free electrons' plasma energy is 4.31 eV (5.0 across c and 2.5 along c). The plasmon is given for light polarised across c, where the crystal conducts best. That polarisation's ε₁ first rises through zero at 1.28 eV, but with an ε₂ of 17 that is too damped to count as a plasmon. The lowest zero that is sharp, or has little loss, is the plasmon at 11.58 eV.", "Up to 8 eV, the mean ε₂ of the transitions between bands has a local peak of 35 at 1.8 eV. For light polarised across c, the ε₂ of the transitions between bands is already over 1 at 0.3 eV, the lowest energy that is looked at, so no onset is given. A clear window, in which it stays under 1 just above the plasmon, is looked for only where the plasmon lies under 5 eV.", "At 633 nm, depending on the polarisation, it reflects 65% across c and 59% along c, a contrast of 6 points.", "Between 0.5 and 5 eV, a small sphere of it in water absorbs with its most prominent peak at 1.32 eV, where its cross-section for each volume is 6.4 μm² per μm³ and ε is 1.7 + 17i for the polarisation that absorbs most. By 5 eV that cross-section has risen further, to 115. The sphere's plasmon needs ε₁ near −3.5 and a small ε₂.", "From 0.35 eV to 1.21 eV, ε₁ is negative for one polarisation and positive for another, and that is the widest of several such stretches. But to count as hyperbolic it has to be larger in size than ε₂ in both, and no such range is 0.05 eV wide. Within that stretch it comes nearest at 0.88 eV, where ε is −23 + 21i across c and 17 + 41i along c."]}, "run_times": {"this_property": ["r²SCAN single point with independent-particle optics (10 atoms, 256 k-points, 128-point k-mesh for the optics, 145 bands, k·p interpolation between the k-points): 2.2 min on 4 vCPUs (AMD EPYC)."]}}